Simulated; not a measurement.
{"formula": "NiCuZn", "space_group": "C2/c", "property": "Bader charges", "method": {"name": "r²SCAN, with Bader's analysis of the density", "program": "our DFT code", "known_error": "In our tests on over 100 crystals, our DFT code's and VASP's mean charges of an element differed by 0.01 e in the median, and by about 0.3 e at most, in perchlorates, where our DFT code's match a calculation with all the electrons."}, "notes": ["A Bader charge is not an oxidation state: in a salt it's usually smaller, and in an alloy it also counts how the atoms share the space.", "Our own script averages the atoms' charges, and gives any maximum of the density on a bond between two like atoms of a non-metal or metalloid to those atoms.", "Electrons between the atoms, as in an electride, count as an atom's unless the density has a maximum there."], "values": {"mean_charges_e": {"Ni": -0.19, "Cu": -0.05, "Zn": 0.24}, "mean_basin_volumes_Å3": {"Ni": 11.9, "Cu": 11.6, "Zn": 11.3}}, "structure": {"cell": {"a": 4.367, "b": 7.627, "c": 4.388, "beta": 108.01}, "sites": [["Ni", "4e", 0, 0.2473, 0.25], ["Cu", "4e", 0, 0.5805, 0.25], ["Zn", "4e", 0, 0.9082, 0.25]], "relaxed_in": "r²SCAN", "starting_structure": "a calculated one from the Alexandria database"}, "ground_state": {"method": "r²SCAN", "program": "our DFT code", "energy_above_hull_meV_per_atom": 54, "magnetic_order": "none"}, "run_times": {"this_property": ["Our DFT code, r²SCAN single point with Bader charges (6 atoms, 11×11×11 k-mesh): 60 s on 4 vCPUs (Intel Xeon)."]}}